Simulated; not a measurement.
{"formula": "Np2O2Cl5", "space_group": "C2/m", "property": "Mössbauer parameters", "of": {"nucleus": "237Np"}, "method": {"name": "r²SCAN", "program": "dft", "known_error": "In our tests its isomer shifts missed 6 measured ones by 6 mm/s on average, of a range of 92."}, "notes": ["The parameters are for atoms at rest. They are calculated with harder PAW data than usual. Velocities are for the γ ray of 59.54 keV. They are calculated without the U, on the structure and in the magnetic order that r²SCAN+U gave. The coupling is eQVzz, for the ground level's tabulated quadrupole moment Q of +3886 mb (Stone, IAEA, INDC(NDS)-0833, 2021).", "The isomer shift is against NpAl₂, from the density at the nucleus by a straight line that is fitted to the measured shifts of 6 sites. So few sites, of which only one is in a metal, make the known error itself unsure. The one of Np(VI) was missed by 16 mm/s when it was left out of the fit. We haven't compared this nucleus's calculated couplings with measured ones.", "Spin–orbit coupling is left out, which can move the gradients at and beside Np. In our tests it moved some heavy elements' by next to nothing, and Bi's in Bi₂Se₃ by over half.", "The gradients are those of the magnetic state, whose order, uneven filling of the orbitals or slight distortion can give a site a gradient or an asymmetry that the structure's symmetry forbids.", "The remaining notes are on the crystal's structure and ground state.", "The ground state's moments on neptunium are the spins alone, without the orbital moments that spin–orbit coupling brings. The real moments on neptunium, and their order, may be quite different, or they may vanish.", "r²SCAN+U can choose the wrong magnetic order, or give one to a crystal that really has none."], "caution": "The crystal's structure or ground state is in some doubt; see the notes after the results.", "structure": {"cell": {"a": 13.839, "b": 8.465, "c": 4.086, "beta": 93.12}, "sites": [["Np", "4i", 0.1997, 0, 0.0156], ["O", "4i", 0.2004, 0, 0.5131], ["Cl", "2a", 0, 0, 0], ["Cl", "8j", 0.14, 0.3097, 0.9557]], "relaxed_in": "r²SCAN+U (U = 1 eV on Np)", "starting_structure": "a calculated one, made by putting other elements into a structure from the Materials Project or the Crystallography Open Database and relaxing it with the learned potential PET-OMat"}, "values": {"sites": {"Np": {"isomer_shift_mm_per_s": -16, "quadrupole_coupling_mm_per_s": null}}}, "ground_state": {"method": "r²SCAN+U", "program": "dft", "energy_above_hull_meV_per_atom": 17, "magnetic_order": "ferromagnetic", "kind_of_order_is_decided_in_this_method": false}, "notes_on_the_results": {"notes": ["At Np the calculation gives a quadrupole coupling eQVzz of −59.37 mm/s, from Vzz = −30.3 along c (towards a neighbouring O) and η = 0.28, with Vzz in 10²¹ V/m².", "No quadrupole coupling is given as a value, since the f shell may be partly filled, and this calculation can't be relied on for which of its orbitals are filled.", "No hyperfine field is given, since at Np it usually comes mostly from the 5f electrons' orbital moment, which needs spin–orbit coupling.", "The remaining notes are on the crystal's structure and ground state.", "The crystal's relaxation began in space group Cmmm with 9 atoms in the primitive cell, and didn't keep that symmetry.", "The magnetic order is undecided, since the lowest states are too close to rank with confidence.", "The electrons with a U may settle in several states, and this is the lowest that a search found in this cell. An order of f orbitals can distort a crystal far more here than it really does.", "The crystal comes out as a metal with its U, which suits insulators: a U favours moments, and an order of charges or orbitals that would open a gap can be missed."]}, "run_times": {"this_property": ["r²SCAN single point (9 atoms, 45 k-points, spin-polarised): 53 s on 4 vCPUs (Intel Xeon).", "r²SCAN single point (9 atoms, 360 k-points, spin-polarised): 91 s on 16 vCPUs (Intel Xeon).", "r²SCAN single point with electric field gradients, 2 runs (9 atoms, spin-polarised, 800 eV cutoff): 5.7 min (832 k-points) and 13 min (1,700 k-points) on 16 vCPUs (Intel Xeon).", "Together these used 5.4 vCPU-hours."]}}